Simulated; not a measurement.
{"formula": "CaGa2Al2", "space_group": "P4/nmm", "property": "electric field gradients and quadrupole couplings", "method": {"name": "r²SCAN", "program": "dft", "known_error": "In our tests on 74 crystals, 83 quadrupole couplings of various elements lay typically 10% from the measured ones, and within 25% four times in five, though small ones can be far off."}, "notes": ["The gradients are for atoms at rest. Vzz is the tensor's principal value of largest size. A coupling is the size of eQVzz/h, for the isotope's tabulated quadrupole moment Q (Stone, IAEA, INDC(NDS)-0833, 2021). A site's number counts its element's sites in the structure's order."], "caution": "Some of these results are doubtful; see the notes after them.", "values": {"sites": {"Ca": {"Vzz_1e21_V_per_m2": 0.78, "asymmetry": 0.0, "isotope": "43Ca", "quadrupole_coupling_size_MHz": 0.766, "highest_NQR_line_MHz": 0.164}, "Ga1": {"Vzz_1e21_V_per_m2": -6.24, "asymmetry": 0.0, "isotope": "69Ga", "quadrupole_coupling_size_MHz": 25.8, "highest_NQR_line_MHz": 12.9}, "Ga2": {"Vzz_1e21_V_per_m2": -2.07, "asymmetry": 0.0, "isotope": "69Ga", "quadrupole_coupling_size_MHz": 8.55, "highest_NQR_line_MHz": 4.28}, "Al1": {"Vzz_1e21_V_per_m2": -1.31, "asymmetry": 0.0, "Vzz_axis": "along c", "isotope": "27Al", "quadrupole_coupling_size_MHz": 4.64, "highest_NQR_line_MHz": 1.39}, "Al2": {"Vzz_1e21_V_per_m2": -0.89, "asymmetry": 0.0, "Vzz_axis": "along c (towards a neighbouring Ga)", "isotope": "27Al", "quadrupole_coupling_size_MHz": 3.15, "highest_NQR_line_MHz": 0.946}}}, "structure": {"origin_choice": 2, "cell": {"a": 4.312, "c": 10.797}, "sites": [["Ca", "2c", 0.25, 0.25, 0.2449], ["Ga", "2a", 0.75, 0.25, 0], ["Ga", "2c", 0.25, 0.25, 0.6373], ["Al", "2b", 0.75, 0.25, 0.5], ["Al", "2c", 0.25, 0.25, 0.8672]], "relaxed_in": "r²SCAN", "starting_structure": "a calculated one from the Alexandria database"}, "ground_state": {"method": "r²SCAN", "program": "dft", "energy_above_hull_meV_per_atom": 41, "magnetic_order": "none"}, "notes_on_the_results": {"notes": ["By Löwdin's projections, Al1's p orbital along the axis of Vzz holds 0.76 electrons, and the two across it 0.63 each on average; Al2's p orbital along the axis of Vzz holds 0.74 electrons, and the two across it 0.73 each on average. These counts move charge from anions to cations, so they compare only between sites with like neighbours, and to about 0.03 electron. In our tests an imbalance of under 0.2 electron followed the gradient poorly.", "At Ca, Ga1 and Ga2, a coarser mesh of k-points may change the gradient by up to a quarter, or by 0.04 × 10²¹ V/m² where it is small.", "The remaining notes are on the crystal's structure and ground state.", "The crystal lies 41 meV per atom above another structure of this formula, a measured one (COD 8104451) in space group I4/mmm."]}, "run_times": {"this_property": ["r²SCAN single point with electric field gradients, 2 runs (10 atoms): 5 s (968 k-points) and 11 s (1,960 k-points) on 16 vCPUs (AMD EPYC).", "r²SCAN single point (10 atoms, 432 k-points): 19 s on 4 vCPUs (Intel Xeon).", "Together these used 5.5 vCPU-minutes."]}}